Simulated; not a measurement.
{"formula": "C8H5CrNO3", "space_group": "P2_1/c", "property": "refractive index and optical absorption", "method": {"name": "r²SCAN+rVV10 by independent particles, moved to HSE06's gap, without excitons, local fields, phonons or spin–orbit coupling", "program": "dft", "known_error": "In our tests on three crystals of molecules or rare-gas atoms the refractive index was 6 to 9% too high, partly because their relaxed cells are denser than the measured ones."}, "notes": ["The onsets rest on HSE06's gap, which is too narrow in such crystals, and leave out excitons, which lower a real edge and so take back much of that error, or reverse it. In our two tests, that gap lay 0.3 and 0.4 eV above the measured edge of absorption.", "The remaining notes are on the crystal's structure and ground state.", "In a crystal of molecules, the gap in r²SCAN+rVV10 was typically 35 to 45% narrower than by G₀W₀ in our tests."], "structure": {"cell": {"a": 10.511, "b": 7.438, "c": 10.774, "beta": 112.47}, "sites": [["N", "4e", 0.1529, 0.2294, 0.2518], ["H", "4e", 0.0145, 0.5406, 0.3949], ["H", "4e", 0.0303, 0.6262, 0.8189], ["H", "4e", 0.2382, 0.0161, 0.091], ["H", "4e", 0.3434, 0.1043, 0.3436], ["H", "4e", 0.4017, 0.253, 0.5657], ["Cr", "4e", 0.261, 0.0144, 0.8207], ["C", "4e", 0.0633, 0.1492, 0.7685], ["C", "4e", 0.0882, 0.0574, 0.8894], ["C", "4e", 0.1833, 0.6119, 0.1644], ["C", "4e", 0.213, 0.0901, 0.9985], ["C", "4e", 0.2722, 0.1984, 0.359], ["C", "4e", 0.305, 0.2177, 0.9847], ["C", "4e", 0.3318, 0.6915, 0.4133], ["C", "4e", 0.4163, 0.0354, 0.7846], ["O", "4e", 0.1321, 0.6891, 0.0642], ["O", "4e", 0.3782, 0.6802, 0.9749], ["O", "4e", 0.4852, 0.5492, 0.7386]], "relaxed_in": "r²SCAN+rVV10", "starting_structure": "a measured one from the Crystallography Open Database"}, "values": {"refractive_index_at_long_wavelengths": 1.94, "electronic_permittivity": 3.75, "refractive_index_at_589_nm": 2.02, "refractive_index_at_589_nm_by_polarisation": {"at 52° from c": 1.96, "along b": 2.03, "at 30° from a": 2.06}, "birefringence_at_long_wavelengths": 0.061, "birefringence_at_589_nm": 0.095, "abbe_number": 15, "onset_of_direct_absorption_at_1_per_μm_eV": 3.89, "onset_above_band_gap_eV": 0.0, "onset_of_direct_absorption_at_10_per_μm_eV": 3.96, "direct_absorption_at_589_nm_per_μm": 0, "efficiency_of_an_ideal_solar_cell_0.5_μm_thick_by_direct_absorption_percent": 0.1}, "ground_state": {"method": "r²SCAN+rVV10", "program": "dft", "energy_above_hull_meV_per_atom": 422, "magnetic_order": "none"}, "notes_on_the_results": {"notes": ["Every transition is moved up by 0.88 eV, which makes the least direct gap 3.89 eV, as in HSE06. That is also its band gap.", "The transition across r²SCAN+rVV10's least direct gap, at Γ, is weak: its Kane energy 2|p|²/m is 0.15 eV, as a mean over polarisations. That is summed over the 3 transitions within about 0.03 eV of the lowest. The first transition at that point whose mean Kane energy is 1 eV or more lies 0.63 eV higher. But absorption is strong just above that gap, so the transition across the least direct gap doesn't describe the edge.", "The polarisations' onsets lie close together: their spread, from where one reaches 1 per μm to where all do, is 0.05 eV.", "Up to 11 eV, the mean ε₂, smoothed by 0.1 eV, has 8 peaks, of which the lowest in energy and the most prominent are 4.6 at 4.2 eV, 5.1 at 4.5 eV, 6.9 at 6.1 eV and 4.2 at 8.0 eV.", "The remaining notes are on the crystal's structure and ground state.", "Its volume ends 8% smaller than in the measured structure from which it began. The calculation leaves out thermal and zero-point expansion."]}, "run_times": {"this_property": ["HSE06 single point with band energies (72 atoms, 8 k-points, bands at 5 k-points): 59 s on 32 vCPUs (Intel Xeon).", "r²SCAN+rVV10 single point with independent-particle optics (72 atoms, 24 k-points, 12-point k-mesh for the optics, 350 bands, k·p interpolation between the k-points): 79 s on 16 vCPUs (Intel Xeon).", "r²SCAN+rVV10 single point with independent-particle optics (72 atoms, 24 k-points, 1 k-point for the optics, 123 empty bands): 64 s on 16 vCPUs (Intel Xeon).", "Together these used 70 vCPU-minutes."]}}